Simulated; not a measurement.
{"formula": "VBO4", "space_group": "P-1", "property": "effective masses", "method": {"name": "r²SCAN without spin–orbit coupling or phonons, as the bare bands' conductivity masses, averaged over each edge's carriers at 300 K", "program": "The DFT code and BoltzTraP2 26.3.1"}, "notes": ["A carrier's mass is the harmonic mean over directions.", "The distance to the next band is the least at one k-point, among the states within 0.1 eV of the edge.", "A density-of-states mass gives the effective density of states at 300 K, and can lie under the conductivity mass where a band isn't parabolic.", "Values are capped at 50 mₑ. A heavier mass is only rough, and the interpolation's noise can make it far too light.", "Coordinates of k are in the reciprocal axes of the conventional cell.", "The remaining notes are on the crystal's structure and ground state.", "In our tests on thirteen oxides of pentavalent V, the gap in r²SCAN was from 13% narrower than the measured one to 30% wider, and more often wider."], "caution": "Some of these results are doubtful; see the notes after them.", "values": {"electron_mass_mₑ": 12, "electron_masses_by_direction_mₑ": {"at 9° from a": 5.8, "at 7° from c": 18, "at 4° from the normal to the ac plane": "over 50"}, "electron_density_of_states_mass_mₑ": 10, "effective_density_of_conduction_states_at_300_K_per_cm3": 8.3e+20, "conduction_bottom_at": "zone-boundary point k = (0, 0.5, −0.5)", "distance_to_the_next_conduction_band_eV": 0.03, "hole_mass_mₑ": 5.9, "hole_masses_by_direction_mₑ": {"at 7° from a": 2.9, "at 13° from [01−1]": 11, "at 19° from [011]": 16}, "hole_density_of_states_mass_mₑ": 5.2, "effective_density_of_valence_states_at_300_K_per_cm3": 3e+20, "valence_top_at": "Γ", "distance_to_the_next_valence_band_eV": 0.04}, "structure": {"cell": {"a": 7.875, "b": 8.218, "c": 7.892, "alpha": 106.54, "beta": 93.33, "gamma": 116.9}, "sites": [["V", "2i", 0.0035, 0.2659, 0.1503], ["V", "2i", 0.3086, 0.4009, 0.6875], ["V", "2i", 0.4312, 0.0336, 0.2805], ["B", "2i", 0.0041, 0.9333, 0.2425], ["B", "2i", 0.3167, 0.6032, 0.4261], ["B", "2i", 0.3925, 0.746, 0.9594], ["O", "2i", 0.0089, 0.1193, 0.2646], ["O", "2i", 0.0614, 0.1878, 0.9512], ["O", "2i", 0.1315, 0.1701, 0.6603], ["O", "2i", 0.1597, 0.5118, 0.267], ["O", "2i", 0.2003, 0.9697, 0.3115], ["O", "2i", 0.2236, 0.766, 0.9026], ["O", "2i", 0.2392, 0.4975, 0.5521], ["O", "2i", 0.3872, 0.8114, 0.5221], ["O", "2i", 0.3438, 0.5446, 0.9074], ["O", "2i", 0.4589, 0.1648, 0.1435], ["O", "2i", 0.4672, 0.8466, 0.1535], ["O", "2i", 0.481, 0.5825, 0.367]], "relaxed_in": "r²SCAN", "starting_structure": "a calculated one from the Materials Project"}, "ground_state": {"method": "r²SCAN", "program": "dft", "energy_above_hull_meV_per_atom": 47, "magnetic_order": "none"}, "notes_on_the_results": {"notes": ["Electrons, whose edge lies at the zone-boundary point k = (0, 0.5, −0.5): 5.85 mₑ at 9° from a, 17.7 at 7° from c and 53 at 4° from the normal to the ac plane, with a harmonic mean of 12.2. Their density-of-states mass, with all bands and valleys, is 10.3 mₑ. At the edge's own wavevector, the next band lies 0.17 eV higher. Among the states within 0.1 eV of the edge, that vertical distance falls to about 0.03 eV.", "The remaining notes are on the crystal's structure and ground state.", "The crystal's relaxation moved far from the starting structure.", "Another structure of this formula, one from the Materials Project in space group I-4, lies 30 meV per atom below the crystal."], "on_the_method": {"known_error": "We have no test on bands as narrow as its electrons' and holes', whose masses depend strongly on the functional, and whose real carriers often hop as small polarons."}}, "run_times": {"this_property": ["r²SCAN single point with band energies, 4 runs (36 atoms, 3×3×3 k-mesh): from 23 s (bands at 76 k-points) to 72 s (bands at 320 k-points) on 16 vCPUs, summing to 3.3 min.", "BoltzTraP2, band interpolation and Boltzmann transport (36 atoms, 15 bands, 339 irreducible k-points): 5 s on 4 vCPUs (AMD EPYC).", "Together these used 53 vCPU-minutes."]}}